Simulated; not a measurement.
{"formula": "Cs3Cu2F7", "space_group": "I4/mmm", "property": "magnetic ground state among collinear orders", "method": {"name": "r²SCAN", "program": "dft", "known_error": "On oxides and halides that come out as metals without a U in our tests, it told rightly whether a magnet has a net moment or is an antiferromagnet in 25 of 44, and gave moments to 32 of 38 that have no magnetic order. Its competing phases and elements may have used any of our builds. Put on one zero, their energies agreed within 0.13 meV per atom in nine of ten, but about one magnetic run in fifty ended in another state."}, "notes": ["The moments are spins alone, and a site's is that within a sphere whose radius is about 0.4 of its atom's shortest bond.", "A label such as F2 counts that element's sites, in the structure's order.", "Without a U, r²SCAN can turn an insulating oxide or halide with moments into a metal.", "r²SCAN can give a metal moments that are too large, or that the real one lacks, and can choose the wrong order."], "caution": "Some of these results are doubtful; see the notes after them.", "values": {"magnetic_order": "antiferromagnetic", "kind_of_order_is_decided_in_this_method": true, "net_moment_μB_per_formula_unit": 0.0, "site_moments_μB": {"Cu": [0.75, -0.75], "F2": [0.08, -0.08], "F3": [0.05, -0.05]}, "list_of_orders": [{"order": "spins opposed in all of the Cu–Cu pairs at 3.97 Å, none at 4.31 Å and none at 7.76 Å", "energy_meV_per_magnetic_atom": -18.0}, {"order": "the ground state's order (spins opposed in all of the Cu–Cu pairs at 3.97 Å, none at 4.31 Å and all at 7.76 Å)", "energy_meV_per_magnetic_atom": -18.0}, {"order": "spins opposed in all of the Cu–Cu pairs at 3.97 Å, half at 4.31 Å and half at 7.76 Å", "energy_meV_per_magnetic_atom": -16.5}, {"order": "spins opposed in all of the Cu–Cu pairs at 3.97 Å, all at 4.31 Å and half at 7.76 Å", "energy_meV_per_magnetic_atom": -10.7}, {"order": "parallel spins", "energy_meV_per_magnetic_atom": 0}]}, "structure": {"cell": {"a": 4.314, "c": 22.168}, "sites": [["Cs", "2a", 0, 0, 0], ["Cs", "4e", 0, 0, 0.1834], ["Cu", "4e", 0, 0, 0.4109], ["F", "2b", 0, 0, 0.5], ["F", "4e", 0, 0, 0.3258], ["F", "8g", 0, 0.5, 0.0918]], "relaxed_in": "r²SCAN", "starting_structure": "a calculated one from the Alexandria database"}, "ground_state": {"method": "r²SCAN", "program": "dft", "energy_above_hull_meV_per_atom": 53}, "notes_on_the_results": {"notes": ["By their coarse meshes of k-points, the list's energies can be several meV off.", "Spins are opposed in all of the Cu–Cu pairs at 3.95 Å and in none at 4.31 Å. The spins form alternating (001) layers, 4.0 to 7.1 Å apart. The pairs that F bridges at over 140° are Cu–F–Cu at 3.95 Å (180°), all opposed; and Cu–F–Cu at 4.31 Å (177°), all parallel.", "This is the lowest state found from nine collinear starts. The list's distances and energies, per Cu, are from rougher runs with fewer k-points, on the structure relaxed from parallel spins. With the two compared states relaxed and with the full k-points, this state lies 17.8 meV per Cu below parallel spins. The list leaves out further states, from +0.1 up.", "The Cu ions lie on a symmetry axis and, by a rough count from the net moment, may have their d level partly filled, and no run started from a Jahn–Teller distortion that alternates from ion to ion. So r²SCAN could have missed a gap that needs such a distortion, or an order of the orbitals or charges."]}}